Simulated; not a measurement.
{"formula": "SeO2", "space_group": "P4_2/mbc", "property": "orbital make-up of the electronic states", "method": {"name": "r²SCAN+rVV10, with Löwdin's projections of the states", "program": "our DFT code", "known_error": "In our tests on 61 crystals, our DFT code and VASP agreed within 0.05 eV on a centre and 1 point on a share nine times in ten, but another choice of orbitals often changes a share by 10 to 60% of itself, and typically moves a centre by 0.1 eV, or by 0.3 for an early metal's d and 0.7 for a metal's p."}, "notes": ["Our DFT code projects the states on free atoms' orbitals, made orthogonal by Löwdin's method, and our own script averages over energy, so counts and shares are approximate.", "A shell's centre is the mean energy of the middle 80% of its filled states, over all its element's atoms, and its marks are the means around their 10% and 90% points. Its count includes its share of the bonds, so a formally empty shell has one too.", "What a shell has below the lowest energy that is counted, as in the 2s bands of N, O and F, is left out, so its count can be short.", "Energies are from the valence-band top, and states are counted down to −12 eV. A shell may have gaps between its marks, so its centre is a mean and needn't be a level. Weight in a distant band can pull a mark far out, and the centre too.", "The shares of the highest filled and the lowest empty state are means over any states that are degenerate with them. Those within 0.3 eV can differ, since a flatter band nearby can outweigh that state.", "The rest of the states lies in shells that aren't named, such as most elements' outer s, or in no orbital, as between the atoms.", "These states are calculated without spin–orbit coupling, which would split Se 4p.", "The remaining notes are on the crystal's structure and ground state.", "The gap in r²SCAN+rVV10 is typically 20 to 30% too narrow, by our tests."], "structure": {"cell": {"a": 8.283, "c": 5.065}, "sites": [["Se", "8h", 0.1352, 0.207, 0], ["O", "8g", 0.3622, 0.8622, 0.25], ["O", "8h", 0.0586, 0.8278, 0]], "relaxed_in": "r²SCAN+rVV10", "starting_structure": "a measured one from the Crystallography Open Database"}, "values": {"filled_shells": {"Se 4p": {"electrons_per_atom": 2.1, "centre_eV": -4.92, "lower_mark_eV": -7.6, "upper_mark_eV": -1.6}, "O 2p": {"electrons_per_atom": 4.7, "centre_eV": -2.7, "lower_mark_eV": -6.6, "upper_mark_eV": -0.6}}, "shares_within_0.3_eV_of_the_valence_band_top_percent": {"O 2p": 82, "Se 4p": 8, "the rest": 10}, "shares_within_0.3_eV_of_the_conduction_band_bottom_percent": {"Se 4p": 59, "O 2p": 27, "the rest": 14}, "shares_of_the_highest_filled_state_percent": {"O 2p": 82, "Se 4p": 8, "the rest": 10}, "shares_of_the_lowest_empty_state_percent": {"Se 4p": 53, "O 2p": 23, "the rest": 24}}, "ground_state": {"method": "r²SCAN+rVV10", "program": "our DFT code", "energy_above_hull_meV_per_atom": 0, "magnetic_order": "none"}, "run_times": {"this_property": ["Our DFT code, r²SCAN+rVV10 single point with density of states (24 atoms, 45 k-points, 539-point k-mesh for the density of states): 20 s on 16 vCPUs (AMD EPYC)."]}}